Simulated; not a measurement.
{"step": "Ni(CH2CHCH2)2* + O* → Ni(CH2CHCH2)* + CH2CHCH2O*", "face": "Ni(111)", "about": "Part of a network of reactions for the thermal atomic layer deposition of Ni on itself. The slab was cut from the crystal at rev-vdW-DF2's lattice (a = 3.497 Å), and is 6.1 Å thick, with its lowest 50% of atoms held. It's a magnet in rev-vdW-DF2, with up to 0.7 μB on an atom, and the learned potentials that proposed its structures take no spin. In rev-vdW-DF2's tests of this slab with Cl, CO and an adatom, a finer k-mesh than the energies' moved an energy of adsorption by up to 0.01 eV (0.8%), a wider cell (where the site was the same) by 0.007 eV (0.4%), and more held layers by 0.01 eV (0.6%), where the percentages are of those energies' mean size. r²SCAN+rVV10 makes the clean slab a stronger magnet than rev-vdW-DF2 does (0.81 μB an atom against 0.65), and can stand apart on it: counted from CH₄ and H₂, it puts a C atom 0.48 eV higher, against at most 0.13 on the pure metals without spin.", "method": "Plane-wave PAW DFT in our DFT code. rev-vdW-DF2 made the structures and vibrations, from starts that learned potentials proposed, and r²SCAN+rVV10, optB88-vdW and RPBE are single points on those structures. optB88-vdW is close kin to rev-vdW-DF2, so their agreement shows little, and RPBE has no dispersion, so it binds large fragments too weakly. A star marks what is adsorbed. Each fragment is alone in its cell on a clean face, where a film that grows is crowded and rough. Energies are electronic, with no zero-point energy unless they say so. The slab is Ni64, with its lowest 32 atoms held, in a cell of 0.85 nm² by 25 Å, with a dipole correction. Its k-mesh is 2×2 shifted for structures and 3×3 shifted for energies, which are extrapolated from a Gaussian smearing of 0.2 eV. Each energy had a search for lower electronic states. rev-vdW-DF2's also tested for a magnet, and the other methods have spin only where it found one. Wavenumbers are with the slab held still, so by the reduced mass the stretch of a bond to one of its atoms is too low, by up to about half where that atom is much the lighter. Reactants and products are each at their lowest found, and apart, from runs that aren't among those timed here. For a metal complex that any cycle doses, a whole silane, H2, O2, O3 and N2O, that is only among the forms in which it lands from the gas. Atoms count as bonded within 1.22 times the sum of their covalent radii plus 0.1 Å, and hollows of different stacking aren't told apart.", "search": "The learned potential PET-MAD began 64 scans, and refined the lowest, which it also tried at 24 other places. Another learned potential climbed from 32 copies of the lowest tops. DFT tried 1 of the lowest paths, and a lower one may exist. Moves between sites and conformers are taken to be faster than the step. One calculator jumped between all these structures, which is the likely cause of any warning on its trajectory's energy.", "known_errors": ["Against 15 barriers of small molecules on Ru, Rh, Ir and NiAl, derived from measurements (three are those of functionals that match molecular beams, one of them RPBE), the mean absolute error was 0.41 eV (46% of the mean size) in rev-vdW-DF2, 0.50 (55%) in r²SCAN+rVV10, 0.35 (39%) in optB88-vdW and 0.16 (18%) in RPBE. On average rev-vdW-DF2 put the 7 from the gas 0.56 eV (77%) too low, the 5 splittings on the surface 0.29 eV (31%) too low and the 3 recombinations 0.28 eV (22%) too high. In rev-vdW-DF2, 29 differences between them of over 0.2 eV (0.87 on average) were 58% off, and 86% had the right sign. So rev-vdW-DF2 missed our pass mark (0.2 eV and 25%, with differences under 50% off and 85% right in sign). RPBE met it. Trends between faces are barely tested. No measured case had a halogen, a precursor or a large ligand, or was on Mo or a silicide.", "In all 26 whole reactions that were checked against tabulated enthalpies (of metal halides, carbonyls and RuO₄), all four methods put the way from the gaseous precursor to the film too far uphill, by a mean 1.6 to 1.9 eV a molecule (47% to 57% of the mean size). Their spread doesn't show this error, and how it's shared among the steps is unknown.", "A random 162 steps were searched again on PET-MAD alone, about three times as hard and from another seed. In rev-vdW-DF2 its top was over 0.1 eV lower (about 14% of a typical barrier) in 24, and that much higher in 11. Only 10 of the lower ones were converged saddles that lead to the products, and those were at most 0.5 eV lower.", "As a test of the program alone, VASP made r²SCAN+rVV10 single points on the same structures for 1099 steps of smaller fragments without spin. Its barriers differed from our DFT code's by a mean 0.004 eV (0.6% of their mean size), and by at most 0.03."], "outcome": "The top is a saddle that was converged on DFT's forces, with a negative curvature along its mode. DFT relaxations from its two sides gave the structures before and after it. Those could stop at 0.05 eV/Å, so either may be a shelf and no true minimum. It's the highest point of a path of several stages, not all of which DFT followed.", "top_above_the_reactants_eV": {"rev-vdW-DF2": 1.31, "r²SCAN+rVV10": 1.36, "optB88-vdW": 1.17, "RPBE": 1.08, "range": "0.28 eV, 23% of their mean size (0.19 eV without RPBE)"}, "reaction_energy_eV": {"rev-vdW-DF2": 0.53, "r²SCAN+rVV10": 0.48, "optB88-vdW": 0.39, "RPBE": 0.03, "range": "0.50 eV, 140% of their mean size (0.14 eV without RPBE)", "signs": "too near zero to tell"}, "rates": {"about": "By transition-state theory, at kT/h over the highest in free energy of the top and the two sides, with no tunnelling, diffusion or count of equivalent paths. Where two fragments meet, a constant is per site, and is to be multiplied by both coverages. The adsorbate's atoms vibrate harmonically on a rigid slab, with imaginary modes and those under 50 cm⁻¹ raised to that, which understates the entropy of what is loosely bound.", "°C": [200, 300, 400], "forward": {"rev-vdW-DF2_zero_point_change_to_the_top_eV": 0.03, "rev-vdW-DF2_prefactor_over_the_top_at_300_°C_per_s": "1.5e+13", "log10_rate_constant_per_s": {"rev-vdW-DF2": [-1.2, 1.4, 3.2], "r²SCAN+rVV10": [-1.7, 0.9, 2.8], "optB88-vdW": [0.4, 2.6, 4.2], "RPBE": [1.3, 3.4, 4.9], "range": [3.0, 2.5, 2.1], "range_without_RPBE": [2.1, 1.7, 1.4]}}, "backward": {"rev-vdW-DF2_zero_point_change_to_the_top_eV": -0.08, "rev-vdW-DF2_prefactor_over_the_top_at_300_°C_per_s": "9.5e+11", "log10_rate_constant_per_s": {"rev-vdW-DF2": [4.4, 5.8, 6.7], "r²SCAN+rVV10": [3.5, 5.0, 6.0], "optB88-vdW": [4.5, 5.8, 6.8], "RPBE": [1.7, 3.5, 4.8], "range": [2.8, 2.3, 2.0], "range_without_RPBE": [1.0, 0.8, 0.8]}}}, "in_rev-vdW-DF2": {"apart": {"Ni(CH2CHCH2)2*": "Ni to 4 Ni; C to 3 Ni (×2); C to 1 Ni (×2)", "O*": "O to 3 Ni", "Ni(CH2CHCH2)*": "Ni to 3 Ni", "CH2CHCH2O*": "C to 2 Ni; C to 1 Ni; O to 3 Ni"}, "along_the_path": {"before": {"eV_against_the_top_on_the_structures_mesh": -1.09, "parting_Ni1–C10_Å": 2.0, "forming_C15–O18_Å": 4.12, "bonded": "Ni to 3 Ni; C to 3 Ni; C to 1 Ni (×2); O to 3 Ni"}, "top": {"eV_against_the_top_on_the_structures_mesh": 0.0, "parting_Ni1–C10_Å": 2.0, "forming_C15–O18_Å": 2.03, "bonded": "Ni to 3 Ni; C to 3 Ni; H to 1 Ni; O to 3 Ni"}, "after": {"eV_against_the_top_on_the_structures_mesh": -0.67, "parting_Ni1–C10_Å": 2.04, "forming_C15–O18_Å": 1.44, "bonded": "Ni to 3 Ni; C to 3 Ni; H to 1 Ni; O to 3 Ni"}}, "at_the_top": {"bonds_to_the_slab_Å": {"Ni1–Ni(s)": [2.28, 2.42, 2.77], "C2–Ni(s)": [2.07, 2.12, 2.15], "H4–Ni(s)": [1.82], "O18–Ni(s)": [1.86, 1.87, 1.88]}, "own_bonds_Å": {"C2–H4": 1.14, "Ni1–C5": 2.13, "C2–C5": 1.47, "Ni1–C7": 2.0, "C5–C7": 1.41, "Ni1–C10": 2.0, "Ni1–C13": 2.2, "C10–C13": 1.42, "C13–C15": 1.41}, "bader_charge_e": -0.82, "bader_charges_e": {"Ni1": 0.35, "C2": -0.3, "C5": -0.09, "C7": -0.11, "C10": -0.12, "C13": -0.07, "C15": 0.08, "O18": -0.87}, "work_function_eV": {"clean": 5.33, "with_it": 4.06}, "d_band_centre_of_the_bonded_atoms_when_clean_eV": -1.46, "moment_of_the_cell_μB": {"clean": 41.45, "with_it": 40.71}, "largest_move_of_a_slab_atom_Å": 0.18, "wavenumbers_cm-1": "293i 42 75 93 107 141 151 174 195 233 269 319 337 357 379 394 421 435 449 475 629 677 703 739 864 865 887 904 920 929 971 992 1027 1110 1166 1188 1205 1219 1234 1357 1373 1443 1453 1472 2516 2566 2991 3001 3033 3038 3047 3084 3089 3143", "structure_Å": "Ni1 0.00 0.00 1.97; C2 -3.01 0.78 1.63; H3 -3.15 1.89 1.84; H4 -4.03 0.31 1.83; C5 -2.03 0.22 2.57; H6 -2.27 -0.77 2.97; C7 -1.11 1.04 3.27; H8 -0.79 0.77 4.27; H9 -1.08 2.11 3.03; C10 1.61 0.06 3.16; H11 2.56 0.02 2.60; H12 1.49 0.94 3.79; C13 1.02 -1.18 3.52; H14 0.18 -1.19 4.23; C15 1.52 -2.44 3.14; H16 2.55 -2.52 2.79; H17 1.07 -3.34 3.55; O18 0.94 -2.87 1.24; Ni(s) -1.62 0.03 0.17; Ni(s) -0.35 -2.07 0.16; Ni(s) 0.97 0.04 -0.09; Ni(s) -4.07 -0.01 0.03; Ni(s) -2.81 2.16 0.03; Ni(s) 0.90 -4.31 0.06; Ni(s) 2.19 -2.13 0.04"}}, "run_times": ["a search for a fragment's poses with the learned potential PET-MAD (81 atoms): 1,341 s on 16 vCPUs (AMD EPYC).", "a search for a step's saddles with the learned potential PET-MAD (82 atoms): 6,037 s on 16 vCPUs (Intel Xeon).", "rev-vdW-DF2 search for a saddle and its ends in our DFT code, with the learned potential PET-MAD choosing the steps (82 atoms): 1,031 s on 16 vCPUs (AMD EPYC).", "rev-vdW-DF2 relaxation of a slab in our DFT code (64 atoms): 78 s on 16 vCPUs (AMD EPYC).", "rev-vdW-DF2 single point on a slab in our DFT code, with a search for lower electronic states, 3 runs (64 to 82 atoms): 123 to 642 s each on 16 vCPUs (AMD EPYC, Intel Xeon).", "r²SCAN+rVV10 single point on a slab in our DFT code, with a search for lower electronic states, 2 runs (64 to 82 atoms): 730 to 859 s each on 16 vCPUs (AMD EPYC, Intel Xeon).", "optB88-vdW single point on a slab in our DFT code, with a search for lower electronic states, 2 runs (64 to 82 atoms): 349 to 463 s each on 16 vCPUs (Intel Xeon).", "RPBE single point on a slab in our DFT code, with a search for lower electronic states, 2 runs (64 to 82 atoms): 187 to 368 s each on 16 vCPUs (Intel Xeon).", "searches for saddles and their ends with a learned potential, and not DFT (82 atoms): 20 s on one shared H100.", "rev-vdW-DF2 force constants of an adsorbate by finite differences in our DFT code, 3 runs (82 atoms): 831 to 2,701 s each on 16 vCPUs (AMD EPYC, Intel Xeon)."]}